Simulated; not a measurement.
{"formula": "ScMgCu2", "space_group": "P4/mmm", "property": "plasma frequency and Fermi velocity", "method": {"name": "r²SCAN", "program": "The DFT code and BoltzTraP2 26.3.1", "known_error": "In our tests on 28 metals, its plasma frequencies missed the measured ones by 13% in the median and were mostly too high, most of all in the magnets Fe and FeSn, at 1.7 and 2.6 times the measured."}, "notes": ["BoltzTraP2 interpolated the bands from 4851 irreducible k-points. The sums over the Fermi surface are at 300 K, without spin–orbit coupling. The plasma frequency is Drude's, unscreened. All electrons are taken to have one mean free path λ, which isn't calculated. Correlations that make electrons heavier are left out."], "values": {"plasma_frequency_eV": 5.99, "rms_fermi_velocity_1e5_m_per_s": 6.63, "resistivity_times_mean_free_path_1e-16_ohm_m2": 9.4, "lowest_plasma_frequency_eV": 5.83, "highest_plasma_frequency_eV": 6.29, "resistivity_times_mean_free_path_along_best_axis_1e-16_ohm_m2": 7.94, "resistivity_times_mean_free_path_along_worst_axis_1e-16_ohm_m2": 10.3}, "structure": {"cell": {"a": 3.189, "c": 6.387}, "sites": [["Sc", "1a", 0, 0, 0], ["Mg", "1b", 0, 0, 0.5], ["Cu", "2h", 0.5, 0.5, 0.2477]], "relaxed_in": "r²SCAN", "starting_structure": "a calculated one from the Open Quantum Materials Database"}, "ground_state": {"method": "r²SCAN", "program": "dft", "energy_above_hull_meV_per_atom": 42, "magnetic_order": "none"}, "notes_on_the_results": {"notes": ["The plasma frequency is 5.83 eV in the ab plane and 6.29 along c, with a root mean square of 5.99. On their own k-mesh, these sums have 0.51 states per eV and atom at the Fermi level.", "The resistivity times λ is 10.3 × 10⁻¹⁶ Ω m² in the ab plane and 7.94 along c, with a harmonic mean of 9.40.", "The remaining notes are on the crystal's structure and ground state.", "Another structure of this formula, one built by analogy with a form of ScCu₂Zn, in space group Fm-3m, lies 32 meV per atom below the crystal."]}, "run_times": {"this_property": ["r²SCAN single point with band energies, 7 runs (4 atoms, 648 k-points): from 10 s (bands at 320 k-points) to 19 s (bands at 288 k-points) on 4 vCPUs (Intel Xeon), summing to 97 s.", "r²SCAN single point with band energies, 4 runs (4 atoms, 648 k-points): from 9 s to 12 s (both of those: bands at 1,617 k-points) on 16 vCPUs (Intel Xeon), summing to 43 s.", "BoltzTraP2, band interpolation and Boltzmann transport, 4 runs (4 atoms, 3 bands): from 8 s (288 irreducible k-points) to 28 s (1,800 irreducible k-points) on 4 vCPUs (AMD EPYC), summing to 55 s.", "BoltzTraP2, band interpolation and Boltzmann transport (4 atoms, 3 bands, 4,851 irreducible k-points): 1.8 min on 32 vCPUs (Intel Xeon).", "Together these used 78 vCPU-minutes."]}}